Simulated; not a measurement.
{"formula": "ScRhPtCu", "space_group": "Pmmm", "property": "plasma frequency and Fermi velocity", "method": {"name": "r²SCAN", "program": "The DFT code and BoltzTraP2 26.3.1", "known_error": "In our tests on 28 metals, its plasma frequencies missed the measured ones by 13% in the median and were mostly too high, most of all in the magnets Fe and FeSn, at 1.7 and 2.6 times the measured."}, "notes": ["BoltzTraP2 interpolated the bands from 546 irreducible k-points. The sums over the Fermi surface are at 300 K, without spin–orbit coupling. The plasma frequency is Drude's, unscreened. All electrons are taken to have one mean free path λ, which isn't calculated. Correlations that make electrons heavier are left out."], "values": {"plasma_frequency_eV": 4.61, "rms_fermi_velocity_1e5_m_per_s": 4.97, "resistivity_times_mean_free_path_1e-16_ohm_m2": 12.1, "lowest_plasma_frequency_eV": 3.82, "highest_plasma_frequency_eV": 5.04, "resistivity_times_mean_free_path_along_best_axis_1e-16_ohm_m2": 10.5, "resistivity_times_mean_free_path_along_worst_axis_1e-16_ohm_m2": 16.7}, "structure": {"cell": {"a": 3.683, "b": 3.921, "c": 4.069}, "sites": [["Sc", "1a", 0, 0, 0], ["Rh", "1f", 0.5, 0.5, 0], ["Pt", "1d", 0.5, 0, 0.5], ["Cu", "1g", 0, 0.5, 0.5]], "relaxed_in": "r²SCAN", "starting_structure": "a calculated one from the Alexandria database"}, "ground_state": {"method": "r²SCAN", "program": "dft", "energy_above_hull_meV_per_atom": 0, "magnetic_order": "none"}, "notes_on_the_results": {"notes": ["The plasma frequency is 5.04 eV along c, 4.87 along b and 3.82 along a, with a root mean square of 4.61. On their own k-mesh, these sums have 0.48 states per eV and atom at the Fermi level.", "The resistivity times λ is 10.5 × 10⁻¹⁶ Ω m² along c, 10.8 along b and 16.7 along a, with a harmonic mean of 12.1."]}, "run_times": {"this_property": ["r²SCAN single point with band energies, 3 runs (4 atoms, 700 k-points): from 11 s (bands at 205 k-points) to 20 s (bands at 320 k-points) on 4 vCPUs (AMD EPYC), summing to 48 s.", "BoltzTraP2, band interpolation and Boltzmann transport, 2 runs (4 atoms, 5 bands): 9 s (205 irreducible k-points) and 10 s (546 irreducible k-points) on 4 vCPUs (AMD EPYC).", "Together these used 4.5 vCPU-minutes."]}}